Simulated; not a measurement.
{"formula": "AgMg2AlSe4", "space_group": "I-42m", "property": "point defect", "of": {"defect": "Cr on Mg's site"}, "method": {"name": "HSE06 supercell at one k-point, with the atoms held where r²SCAN+rVV10 left them after a search in PBEsol, and corrected for its size", "program": "VASP 6.6.1, with our DFT code for the band gap and the permittivities, and pydefect 0.10.1 for the correction", "known_error": "Twelve levels of V to Ni in five semiconductors, none an oxide or halide, lay 0.2 eV too near the valence band on average and up to 0.75."}, "notes": ["Charges from +4 to −2 were calculated, in a supercell of 48 atoms whose images lie 11.0 Å apart. There, at one mean-value k-point, away from Γ, VASP relaxed 32 defect structures with PBEsol, and then, with r²SCAN+rVV10, the best at each charge that the defect held. A relaxation stops, often at its first step in the second functional, once it is predicted to gain under 4 meV more in the first or 8 meV in the second, and that gain is counted. One that runs out of steps may have up to 50 meV left. The size correction (after Kumagai and Oba) uses a static permittivity of 7.2 to 7.4 by axis.", "VASP then ran HSE06 on five of the defect's structures and on the perfect cell, with the atoms held. Those are the states that were stable in r²SCAN or might become so, with any other spin that lay lowest in PBEsol but that neither of the two could hold, and the hybrid hasn't tested any other charge. The valence-band top is the perfect cell's highest level, moved by r²SCAN's step from its k-point to the true top, and the gap of 2.9 eV is HSE06's by our DFT code.", "Where Cr has a partly filled d or f shell, its levels are less sure, since its structures and spins come from semilocal functionals, and a hybrid too can misplace such a shell.", "Only the nearest neighbours are listed, so longer bonds may be left out.", "The remaining notes are on the crystal's structure and ground state.", "r²SCAN+rVV10 puts Cu's and Ag's filled d levels too high, so such a compound's gap is typically 0.6 to 1.1 eV too narrow, and can close."], "caution": "Some of these results are doubtful; see the notes after them.", "values": {"host_band_gap_eV": 2.91, "stable_charges": [1, 0, -1], "transition_levels": [{"charges": "+1/0", "above_valence_band_eV": 0.5, "below_conduction_band_eV": 2.41}, {"charges": "0/-1", "above_valence_band_eV": 2.42, "below_conduction_band_eV": 0.49}]}, "structure": {"cell": {"a": 5.972, "c": 11.287}, "sites": [["Ag", "2a", 0, 0, 0], ["Mg", "4d", 0, 0.5, 0.25], ["Al", "2b", 0, 0, 0.5], ["Se", "8i", 0.2305, 0.2305, 0.3775]], "relaxed_in": "r²SCAN+rVV10", "starting_structure": "a calculated one from the Alexandria database"}, "ground_state": {"method": "r²SCAN+rVV10", "program": "our DFT code", "energy_above_hull_meV_per_atom": 10, "magnetic_order": "none"}, "notes_on_the_results": {"notes": ["As the Fermi level rises through the gap, the defect's charge goes from +1 to 0, then −1. (+1/0) lies 0.50 eV above the valence-band top and 2.41 eV below the conduction-band bottom. (0/−1) lies 2.42 eV above the valence-band top and 0.49 eV below the conduction-band bottom.", "Counting from the valence-band top, the study from r²SCAN+rVV10's energies, in the same gap, has (+2/+1) at 0.03 eV; (+1/0) at 0.90 eV; (0/−1) at 2.35 eV.", "At a charge of +1, with three unpaired electrons and 88% of the atoms' spin on one Cr, it has 4 Se at 2.47 Å, where Mg had 4 Se at 2.56 Å. At a charge of 0, with four unpaired electrons and 97% of the atoms' spin on one Cr, it has 4 Se at 2.54 Å, where Mg had 4 Se at 2.56 Å. At a charge of −1, with five unpaired electrons and 97% of the atoms' spin on one Cr, it has 4 Se at 2.57 to 2.60 Å, where Mg had 4 Se at 2.56 Å.", "In HSE06 some of the charge is in a band at a charge of +4, so that state is left out.", "HSE06 often makes so wide a gap too narrow, by a few tenths of an eV or, in the widest, by over 2 eV, so levels may lie further from one edge or both than is given, and one just inside the true gap may be missed."]}, "run_times": {"this_property": ["Our DFT code, r²SCAN single point, 2 runs (8 atoms): 6 s (75 k-points) and 15 s (200 k-points) on 4 vCPUs (Intel Xeon).", "Our DFT code, r²SCAN single point with band energies, 3 runs (8 atoms): from 6 s (75 k-points, bands at 10 k-points) to 13 s (75 k-points, bands at 50 k-points) on 4 vCPUs (Intel Xeon), summing to 28 s.", "Our DFT code, HSE06 single point with band energies (8 atoms, 75 k-points, bands at 1 k-point): 47 s on 16 vCPUs (AMD EPYC).", "Our DFT code, r²SCAN DFPT Γ-point phonons, permittivity and Born charges with their ground state (8 atoms, 75 k-points, further k-points of its own for the field's response): 67 s on 4 vCPUs (Intel Xeon 6975P-C).", "pydefect, finite-size charge corrections, 38 runs: 2 to 4 s each on 4 vCPUs (AMD EPYC), summing to 98 s.", "Its runs, timed or not, include those on the perfect crystal, and the semilocal search for the defect's structures."]}}